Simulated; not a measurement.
{"formula": "SrMgZn2", "space_group": "Pnma", "property": "orbital make-up of the electronic states", "method": {"name": "r²SCAN, with Löwdin's projections of the states", "program": "our DFT code", "known_error": "In our tests on 61 crystals, our DFT code and VASP agreed within 0.05 eV on a centre and 1 point on a share nine times in ten, but another choice of orbitals often changes a share by 10 to 60% of itself, and typically moves a centre by 0.1 eV, or by 0.3 for an early metal's d and 0.7 for a metal's p."}, "notes": ["Our DFT code projects the states on free atoms' orbitals, made orthogonal by Löwdin's method, and our own script averages over energy, so counts and shares are approximate.", "A shell's centre is the mean energy of the middle 80% of its filled states, over all its element's atoms, and its marks are the means around their 10% and 90% points. Its count includes its share of the bonds, so a formally empty shell has one too.", "In our tests against measurement (in arXiv:1505.05245 and arXiv:2007.11150), r²SCAN put the d states of Zn and Cd 1.6 to 3.2 eV too high.", "Energies are from the Fermi level, and states are counted down to −17 eV. A shell may have gaps between its marks, so its centre is a mean and needn't be a level. Weight in a distant band can pull a mark far out, and the centre too.", "Densities of states are of both spins, and are converged to about 5%, except beside narrow peaks and in dips. Those at the Fermi level are averaged over about 0.1 eV, so beside a steep edge they take in its tail.", "The empty d shell of Sr is projected on for the shares, and not for the counts.", "The d shell of Sr is wide enough to take in part of the neighbours' states, so its weight at the Fermi level can be too high."], "caution": "Some of these results are doubtful; see the notes after them.", "values": {"filled_shells": {"Zn 3d": {"electrons_per_atom": 10.0, "centre_eV": -7.4, "lower_mark_eV": -7.8, "upper_mark_eV": -7.1}}, "states_at_the_fermi_level_per_eV_per_atom": 0.59, "mean_states_per_eV_per_atom_in_ranges_from_the_fermi_level": {"−1.5 to 0 eV": 0.45, "−0.3 to 0 eV": 0.59, "0 to 0.3 eV": 0.61, "0 to 1.5 eV": 0.53}, "shares_at_the_fermi_level_percent": {"Sr 4d": 40, "Zn 3d": 1, "the rest": 59}, "states_at_the_fermi_level_per_eV_per_atom_of_its_element": {"Sr 4d": 0.95, "Zn 3d": 0.006}}, "structure": {"cell": {"a": 8.244, "b": 4.321, "c": 11.124}, "sites": [["Sr", "4c", 0.1422, 0.25, 0.1368], ["Mg", "4c", 0.4943, 0.25, 0.8956], ["Zn", "4c", 0.1668, 0.25, 0.8256], ["Zn", "4c", 0.2352, 0.25, 0.4239]], "relaxed_in": "r²SCAN", "starting_structure": "a calculated one from the Alexandria database"}, "ground_state": {"method": "r²SCAN", "program": "our DFT code", "energy_above_hull_meV_per_atom": 13, "magnetic_order": "none"}, "notes_on_the_results": {"notes": ["Within 1.5 eV of the Fermi level the density of states, per eV and atom and averaged over about 0.1 eV, is highest (0.63) at +0.30 eV. Within 1.5 eV of the Fermi level it is lowest (0.25) at −1.20 eV.", "The rest of the states lies in shells that aren't named, such as most elements' outer s, or in no orbital, as between the atoms. At the Fermi level it is so large that the named shells are a poor description. Most metals' empty p shells aren't projected on, so their neighbours' counts and shares take in part of that weight."]}, "run_times": {"this_property": ["Our DFT code, r²SCAN single point with density of states, 2 runs (16 atoms, 160 k-points, 720-point k-mesh for the density of states): 54 to 58 s each on 16 vCPUs (AMD EPYC).", "Of these, the runs added for the analysis of the shells (methods run: r²SCAN) used 14 vCPU-minutes.", "Of these, the runs added for the analysis of the Fermi level (methods run: r²SCAN) used 15 vCPU-minutes.", "A calculation may also rest on runs that weren't added for it."]}}